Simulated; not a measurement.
{"formula": "K2CuIn3Se6", "space_group": "C2/c", "property": "a calculation that gave no result", "of": "relaxed structure and ground state", "method": {"name": "r²SCAN", "program": "ABINIT 10.8.3", "in_general": "The crystal is relaxed with density functional theory in ABINIT, a plane-wave PAW code, using r²SCAN, a meta-GGA functional, with spin. DFT starts from a learned potential's guess (PET-MAD or PET-OMat) where that lies near the starting structure, and from the starting structure too where the guess goes far. A few collinear magnetic orders are tried wherever a moment survives, and the relaxation keeps the starting symmetry unless such an order lowers it. All this is at 0 K, for perfectly ordered crystals, without zero-point energy, spin–orbit coupling, a Hubbard U or long-range dispersion forces. ABINIT's PAW files are the JTH set, which was made with PBE."}, "notes": ["Its times may leave out other runs that it had begun."], "structure": {"relaxed_in": null, "starting_structure": "a measured one from the Crystallography Open Database", "before_relaxation": {"space_group": "C2/c", "cell": {"a": 11.445, "b": 11.495, "c": 21.263, "beta": 97.68}, "sites": [["K", "8f", 0.0791, 0.1844, 0.0826], ["K", "8f", 0.1632, 0.4406, 0.4174], ["Cu", "8f", 0.2488, 0.1874, 0.75], ["In", "4e", 0, 0.061, 0.25], ["In", "4e", 0, 0.5635, 0.25], ["In", "8f", 0.0342, 0.1876, 0.8851], ["In", "8f", 0.2164, 0.4371, 0.6147], ["Se", "8f", 0.0756, 0.309, 0.5404], ["Se", "8f", 0.1019, 0.4243, 0.1793], ["Se", "8f", 0.1211, 0.058, 0.6795], ["Se", "8f", 0.137, 0.2011, 0.3208], ["Se", "8f", 0.1568, 0.3178, 0.8204], ["Se", "8f", 0.1812, 0.0665, 0.9599]]}}, "notes_on_the_results": {"notes": ["Our own script stopped ABINIT's run of band energies, because its log had been silent for 30 minutes. But ABINIT logs only the first k-point of such a run, so it was probably still working. That is listed as an error, though the stop was ours."]}, "run_times": {"this_calculation": ["The learned potential PET-MAD, first guess at the structure, which DFT may not use (48 atoms): 8 s on 4 vCPUs (AMD EPYC).", "ABINIT, r²SCAN single point, 2 runs (48 atoms): 39 min (16 k-points) and 66 min (9 k-points, spin-polarised, light settings) on 16 vCPUs (AMD EPYC).", "The learned potential PET-OMat, finite-difference Hessian to precondition DFT's relaxation (48 atoms): 15 s on 4 vCPUs (AMD EPYC).", "ABINIT, r²SCAN relaxation (48 atoms, 9 k-points, 6 steps): 2.6 h on 16 vCPUs (AMD EPYC).", "ABINIT, r²SCAN single point with band energies, unfinished, 2 runs (48 atoms): 57 min (9 k-points) and 76 min (16 k-points) on 16 vCPUs (AMD EPYC).", "Together these used 105 vCPU-hours."]}}